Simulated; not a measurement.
{"formula": "YSi3N5", "space_group": "P2_12_12_1", "property": "second-order optical susceptibility", "method": {"name": "r²SCAN perturbation theory to third order, for the electrons at low frequency with the ions held", "program": "The DFT code, with our own scripts for the figures over directions", "known_error": "In our tests on 17 crystals with gaps over 1.5 eV in r²SCAN, a main entry was typically 15% from the one measured with infrared light and at worst 3 times it, in NaNO₂, and small entries were far rougher."}, "notes": ["The response has local fields but no excitons, and keeps r²SCAN's own gap, which is about 4.3 eV on its k-mesh, though a mesh can miss the band edges.", "d is half of χ⁽²⁾, in Voigt's notation with x, y and z along a, b and c. Symmetry, and Kleinman's at low frequency, gives the entries that aren't listed, and all change sign in the inverted crystal.", "A powder's d is Kurtz and Perry's root mean square over orientations, which ignores phase matching. The largest d is a size, without its sign.", "Miller's ratio is the powder's d over the cube of the mean linear susceptibility.", "The remaining notes are on the crystal's structure and ground state.", "The gap in r²SCAN is typically 20 to 30% too narrow, by our tests."], "structure": {"cell": {"a": 4.715, "b": 7.74, "c": 11.158}, "sites": [["Y", "4a", 0.0034, 0.0536, 0.3201], ["Si", "4a", 0.0039, 0.7914, 0.5824], ["Si", "4a", 0.0318, 0.6626, 0.8354], ["Si", "4a", 0.0412, 0.9634, 0.0399], ["N", "4a", 0.0782, 0.8431, 0.9163], ["N", "4a", 0.1812, 0.8819, 0.1693], ["N", "4a", 0.183, 0.7045, 0.6994], ["N", "4a", 0.2048, 0.4782, 0.9002], ["N", "4a", 0.2275, 0.1452, 0.9839]], "relaxed_in": "r²SCAN", "starting_structure": "a guess, made by putting other elements into another crystal's structure, and relaxing or resizing it with learned potentials"}, "values": {"powder_d_pm_per_V": 0.98, "largest_d_with_pump_and_harmonic_polarised_alike_pm_per_V": 1.34, "light_polarised_for_that_d": "at θ = 55° from z and φ = 45° from x", "d_pm_per_V": {"d14": -1.16}, "refractive_indices_for_light_polarised": {"along a": 2.197, "along b": 2.197, "along c": 2.188}, "miller_ratio_pm_per_V": 0.018}, "ground_state": {"method": "r²SCAN", "program": "dft", "energy_above_hull_meV_per_atom": 31, "magnetic_order": "none"}, "run_times": {"this_property": ["r²SCAN DFPT Raman tensors and χ⁽²⁾ with their ground state (36 atoms, 16 k-points, 30-point k-mesh for the density and further k-points of its own for the field's response): 2.8 min on 16 vCPUs (AMD EPYC)."]}}